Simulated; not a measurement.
{"formula": "Tb2S3", "space_group": "Pnma", "property": "point defect", "of": {"defect": "Mg on Tb's site", "site": ["Tb", "4c", 0.01, 0.25, 0.1866]}, "method": {"name": "r²SCAN supercell at one k-point, searched from several starting structures in PBEsol, corrected for its size, and set against HSE06's band edges", "program": "VASP 6.6.1, with our DFT code for the band edges and the permittivity, and pydefect 0.10.1 for the correction", "known_error": "Twenty-four acceptors' levels were 0.26 eV from measured ones on average, and mostly too deep, and localised holes were up to 0.8 eV too deep; formation energies were 0.5 eV off for Schottky and Frenkel pairs, nearly all in halides, and a like calculation of neutral oxygen vacancies was 0.8 eV off."}, "notes": ["Charges from +1 to −1 were calculated, in a supercell of 60 atoms whose images lie 10.5 Å apart. There, at one mean-value k-point, away from Γ, VASP relaxed eleven defect structures with PBEsol, and then, with r²SCAN, the best at each charge that the defect held. A relaxation stops, often at its first step in the second functional, once it is predicted to gain under 4 meV more in the first or 8 meV in the second, and that gain is counted. One that runs out of steps may have up to 50 meV left. The size correction (after Kumagai and Oba) uses a static permittivity of 16.9 to 18.4 by axis. Of two sites it is on the one that is lowest at a charge of −1, by 0.06 eV in PBEsol. Its other charges were started only there, and on another site its levels may differ.", "Aligned by the mean electrostatic potential, HSE06's valence-band top lies 0.35 eV below r²SCAN's, and its conduction-band bottom 0.08 eV above r²SCAN's, whose gap is 0.90 eV with the supercell's settings. The 4f electrons of Tb are held in the core, so any band edge, level or trapping that they would bring is left out. Unless it is said below, a deep level stays put while those edges move, so its depth changes by that edge's shift.", "The remaining notes are on the crystal's structure and ground state.", "Tb is calculated as trivalent, with its 4f electrons held in the core, so their moment and levels are left out. Its PAW file is pslibrary's, regenerated with an added f projector that was set by agreement with VASP."], "caution": "Some of these results are doubtful; see the notes after them.", "values": {"host_band_gap_eV": 1.32, "stable_charges": [1, 0, -1], "transition_levels": [{"charges": "+1/0", "above_valence_band_eV": 0.34, "below_conduction_band_eV": 0.99}, {"charges": "0/-1", "above_valence_band_eV": 0.41, "below_conduction_band_eV": 0.92, "kind": "hole localised at the defect"}], "formation_energy_with_fermi_level_at_valence_band_top_eV": {"+1": 0.97, "0": 1.31, "-1": 1.72}, "formation_energy_with_fermi_level_in_mid_gap_eV": 1.06, "growth_for_these_energies": {"favours_the_defect": "most", "chemical_potentials_from_elements_at_0_K_eV": {"Mg": -3.31, "Tb": -5.96}, "in_equilibrium_with": ["solid TbS₂ from the Materials Project", "solid MgS from the Materials Project"]}, "unpaired_electrons_outside_4f_shells": {"+1": 0, "0": 1, "-1": 0}}, "structure": {"cell": {"a": 10.676, "b": 3.886, "c": 10.503}, "sites": [["Tb", "4c", 0.01, 0.25, 0.1866], ["Tb", "4c", 0.1919, 0.25, 0.504], ["S", "4c", 0.1193, 0.25, 0.9444], ["S", "4c", 0.2724, 0.25, 0.1961], ["S", "4c", 0.454, 0.25, 0.8731]], "relaxed_in": "r²SCAN", "starting_structure": "a calculated one from the Materials Project"}, "ground_state": {"method": "r²SCAN", "program": "our DFT code", "energy_above_hull_meV_per_atom": 0, "magnetic_order_without_4f_moments": "none"}, "notes_on_the_results": {"notes": ["At the level (0/−1) the hole is localised on a pair of S that were 3.11 Å apart. Its energy is taken from the orbital that it empties, in the distorted cell with that orbital filled, since r²SCAN would spread it out, and moves with the valence-band top from r²SCAN to HSE06. In our tests holes that spread this far over their neighbours came out 0.2 to 0.3 eV too deep in a cell of the usual size.", "At a charge of −1, it has 7 S at 2.62 to 3.05 Å, where Tb had 7 S at 2.75 to 2.82 Å. At a charge of +1, it has 6 S at 2.42 to 2.90 Å, where Tb had 7 S at 2.75 to 2.82 Å (of which 1 S is now 3.36 Å away), and lies 0.5 Å off the site, and one S atom has moved 1.3 Å towards the defect's site, and two S have formed a bond of 2.12 Å. At a charge of 0 the defect has the localised hole. It is shared by two S, which close from 3.11 to 2.86 Å and hold 32% and 28% of its orbital.", "The following capture's numbers are only for information, and aren't settled, since the carrier is loosely trapped, and in GaN such a one's emission came out 0.8 eV too low. At a charge of 0 the defect can capture an electron from the conduction-band bottom, which frees 0.92 eV. The atoms then move, by 3.5 amu^½ Å in mass-weighted distance, and give 0.61 eV to phonons, so the emission peaks at 0.31 eV. Of that relaxation, 0.15 eV is the correction for the cell's size, mostly for the ions' polarisation beyond it. The motion and its forces are only those within the cell. By the forces that set off that motion, the phonons' mean energy is 28 meV, and so the Huang–Rhys factor is 21. That makes the band 0.31 eV wide at half its height in the cold, and 0.44 eV at 300 K. The two states' parabolas cross 0.04 eV up, which is the classical barrier to capture without light. Any error in HSE06's gap passes into these energies.", "The charge 0 is stable by only 0.03 eV, which is within this method's error, so it may not be stable at all. This Mg has no valence electron left to give once the defect's charge is −1, so at +1 the further holes are on the host's atoms. Only the nearest neighbours are listed, so longer bonds may be left out.", "The remaining notes are on the crystal's structure and ground state.", "At its size, the gap in r²SCAN is typically 20 to 40% too narrow, by our tests, and can be under half the real one."]}, "run_times": {"this_property": ["Our DFT code, r²SCAN single point (20 atoms, 24 k-points): 10 s on 4 vCPUs (AMD EPYC).", "Our DFT code, HSE06 single point (20 atoms, 32 k-points): 84 s on 32 vCPUs (AMD EPYC).", "Our DFT code, r²SCAN single point with band energies (20 atoms, 48 k-points, bands at 4 k-points): 20 s on 4 vCPUs (AMD EPYC).", "Our DFT code, r²SCAN DFPT Γ-point phonons, permittivity and Born charges with their ground state (20 atoms, 72 k-points, 432-point k-mesh for the field's response in a reduced basis): 13 min on 16 vCPUs (AMD EPYC).", "pydefect, finite-size charge corrections, 19 runs: 2 to 5 s each on 4 vCPUs (AMD EPYC), summing to 61 s.", "Its runs, timed or not, include those on the perfect crystal, and any on an element, but not those behind its hull of competing phases."]}}